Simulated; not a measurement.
{"formula": "Cu6OF11", "space_group": "P1", "property": "relaxed structure and formation energy", "method": {"name": "r²SCAN", "program": "dft", "known_error": "On oxides and halides in our tests, it missed measured formation enthalpies by 0.07 eV per atom and volumes by 1% on average. Its competing phases and elements may have used any of our builds. Put on one zero, their energies agreed within 0.13 meV per atom in nine of ten, but about one magnetic run in fifty ended in another state."}, "notes": ["The hull is built from a list of measured and predicted phases of these elements, in the same method. Most of those were relaxed by a learned potential and then loosely by DFT, which in a few left the potential's cell as it was.", "In our tests the cohesive energies of 22 transition metals missed by 0.4 eV per atom on average, and a compound carries its elements' errors in proportion.", "A label such as Cu1 counts that element's sites, in the structure's order.", "The formation energy is relative to fcc Cu, O₂ molecules and F₂ molecules.", "r²SCAN can choose the wrong magnetic order, or give one to a crystal that really has none."], "caution": "Some of these results are doubtful; see the notes after them.", "structure": {"cell": {"a": 4.557, "b": 5.549, "c": 8.007, "alpha": 90.3, "beta": 83.89, "gamma": 92.67}, "sites": [["Cu", "1a", 0, 0, 0], ["Cu", "1a", -0.01, 0.344, 0.6718], ["Cu", "1a", 0.4884, 0.5059, 0.0112], ["Cu", "1a", 0.5108, 0.1524, 0.3444], ["Cu", "1a", 0.5131, 0.8369, 0.6567], ["Cu", "1a", 0.9811, 0.683, 0.3424], ["O", "1a", 0.7117, 0.8891, 0.4452], ["F", "1a", 0.2236, 0.9509, 0.2479], ["F", "1a", 0.2064, 0.2933, 0.9226], ["F", "1a", 0.2007, 0.6276, 0.5819], ["F", "1a", 0.2818, 0.4724, 0.2353], ["F", "1a", 0.2734, 0.1552, 0.5528], ["F", "1a", 0.2909, 0.8168, 0.8809], ["F", "1a", 0.716, 0.1873, 0.1257], ["F", "1a", 0.7006, 0.5306, 0.7896], ["F", "1a", 0.7896, 0.7128, 0.0885], ["F", "1a", 0.7649, 0.3988, 0.4281], ["F", "1a", 0.7857, 0.0579, 0.76]], "relaxed_in": "r²SCAN", "before_relaxation": {"source": "a calculated one from the Alexandria database", "space_group": "P1", "cell": {"a": 4.67, "b": 5.553, "c": 7.972, "alpha": 86.98, "beta": 87.64, "gamma": 89.43}, "sites": [["Cu", "1a", 0, 0, 0], ["Cu", "1a", 0.0039, 0.3366, 0.67], ["Cu", "1a", 0.4919, 0.5042, 0.0055], ["Cu", "1a", 0.511, 0.1536, 0.3396], ["Cu", "1a", 0.5212, 0.833, 0.6556], ["Cu", "1a", 0.984, 0.6797, 0.3423], ["O", "1a", 0.7023, 0.8749, 0.4364], ["F", "1a", 0.189, 0.9615, 0.2354], ["F", "1a", 0.1984, 0.3003, 0.9096], ["F", "1a", 0.2035, 0.6282, 0.5814], ["F", "1a", 0.29, 0.4679, 0.2444], ["F", "1a", 0.3023, 0.1363, 0.5695], ["F", "1a", 0.311, 0.8046, 0.8943], ["F", "1a", 0.6929, 0.2033, 0.104], ["F", "1a", 0.6993, 0.5325, 0.7716], ["F", "1a", 0.7943, 0.7071, 0.0895], ["F", "1a", 0.7974, 0.3836, 0.435], ["F", "1a", 0.8101, 0.0409, 0.7676]]}}, "values": {"formation_energy_eV_per_atom": -1.683, "energy_above_hull_meV_per_atom": 41, "cohesive_energy_eV_per_atom": 3.68, "band_gap_eV": 0.37, "density_g_per_cm3": 5.01, "volume_Å3_per_atom": 11.17, "magnetic_order": "ferrimagnetic", "kind_of_order_is_decided_in_this_method": true, "net_moment_μB_per_formula_unit": 1.0, "dimensions_of_bonding": 3, "is_polar": true, "nearest_neighbours_Å": {"Cu–O": 1.84, "Cu–F": 1.88}, "neighbours": {"Cu1, Cu2 and Cu3": "6 F (4 at 1.88 to 1.94 and 2 at 2.28 to 2.35 Å) [CuF₆ octahedron, uneven bonds, angles 74 to 108°]", "Cu4": "5 F (4 at 1.89 to 1.92 and 1 at 2.32 Å) and 1 O at 1.98 Å [CuF₅O octahedron, uneven bonds, angles 77 to 104°]", "Cu5 and Cu6": "1 O at 1.84 to 1.85 Å and 5 F (3 at 1.91 to 1.97 and 2 at 2.26 to 2.32 Å) [CuOF₅ octahedron, uneven bonds, angles 74 to 111°]", "O": "3 Cu (1 at 1.84, 1 at 1.85 and 1 at 1.98 Å)", "F1, F2, F3, F6, F7, F9, F10 and F11": "3 Cu (2 at 1.88 to 1.97 and 1 at 2.28 to 2.35 Å, the nearest two 130 to 137° apart)", "F4": "3 Cu (1 at 1.94, 1 at 1.97 and 1 at 2.32 Å, the nearest two 127° apart)", "F5 and F8": "3 Cu (2 at 1.88 to 1.93 and 1 at 2.26 to 2.32 Å, the nearest two 133 to 140° apart)"}, "shortest_distances_of_other_pairs_Å": {"Cu–Cu": 3.06}, "lowest_mixture_of_other_formulas": [{"formula": "CuF2", "space_group": "P2_1/c", "share_of_atoms": 0.833, "formation_energy_eV_per_atom": -1.833, "structure_is_from": "the Materials Project"}, {"formula": "Cu2OF2", "space_group": "C2/c", "share_of_atoms": 0.139, "formation_energy_eV_per_atom": -1.414, "structure_is_from": "our own calculations"}, {"formula": "O2", "space_group": "C2/m", "share_of_atoms": 0.028, "formation_energy_eV_per_atom": -0.028, "structure_is_from": "the Materials Project"}], "energy_above_that_mixture_meV_per_atom": 41}, "notes_on_the_results": {"notes": ["DFT reaches this structure both by itself and after a learned potential has taken the relaxation's first steps. No distortion of lower symmetry was looked for, except any that an order of spins or orbitals brings, so the crystal may be unstable against one.", "Through their 6 F, Cu1 to Cu3 each share edges with 2 Cu, and corners with 8 Cu (Cu–F–Cu 119 to 140°). Through their 1 O and 5 F, Cu4 to Cu6 each share edges with 2 Cu, and corners with 8 Cu (Cu–O/F–Cu 119 to 140°).", "Another structure of this formula, one from the Materials Project in space group P1 too, lies 3 meV per atom below the crystal, which counts as a tie, and has nearly the same volume.", "Against the structure on which the magnetic orders were first compared, the lowest one's relaxation shifts atoms by up to 0.12 Å.", "Whether the band gap is direct is left open, since the calculated cell is nearly 3 copies of a smaller one, whose bands it folds together.", "Without a U, the gap in r²SCAN of a compound with moments on an open d shell can be several times too narrow."]}, "run_times": {"relaxation_and_ground_state": ["The learned potential PET-MAD, first guess at the structure, which DFT may not use (18 atoms): 27 s on 4 vCPUs (AMD EPYC).", "r²SCAN single point (18 atoms, 40 k-points, spin-polarised): 44 s on 4 vCPUs (AMD EPYC).", "r²SCAN single point, 57 runs: from 9 s (18 atoms, 96 k-points, spin-polarised, light settings) to 97 s (36 atoms, 96 k-points, spin-polarised) on 16 vCPUs, summing to 35 min.", "r²SCAN relaxation, 8 runs (spin-polarised): from 22 s (18 atoms, 96 k-points, 6 steps) to 1.9 min (36 atoms, 48 k-points, 6 steps) on 16 vCPUs, summing to 9.0 min.", "r²SCAN single point with band energies, 2 runs (18 atoms, 192 k-points, spin-polarised): 62 s (bands at 38 k-points) and 2.1 min (bands at 323 k-points) on 16 vCPUs (Intel Xeon).", "Together these used 13 vCPU-hours."]}}